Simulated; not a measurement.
{"material": "amorphous Y₀.₉Ti₀.₁O₀.₉₄N₀.₄ on monolayer WSe₂", "family": "amorphous insulators on monolayer channels", "design": {"channel": "WSe2", "host": "Y", "guest": "Ti", "share": 0.1, "nitrogen": 0.3}, "what": "one cell of amorphous Y₀.₉Ti₀.₁O₀.₉₄N₀.₄", "formula": "Ti4Y39N17O41", "method": "Quenched from the melt with the learned potential PET-MAD, which also gave the vibrations, and relaxed with its cell in r²SCAN (our DFT code). The gap with vibrations is from one snapshot, so its difference from the gap at rest is noisy. A gap is at Γ. It passes over one filled level for every 20 anions, and up to as many empty ones that are spread over fewer than ten atoms. The optical permittivity is from r²SCAN in VASP.", "check_against_measurements": {"summary": "This method failed its check, against 20 barriers for holes by photoemission on MoS₂ and WS₂ of one or more layers. A change of insulator was 1.31 eV off (root mean square), where 0.5 was allowed and predicting no change gives 1.28. The values were 1.0 eV off, and the worst, one each of TiO₂ and ZnO, 2.5 eV. Three changes of channel on silica were 0.95 eV off, against 0.57. Six conduction edges by internal photoemission were from 0.4 eV too low to 1.4 eV too high. These figures are from before hydrogen was tethered to the anions in the melt. The channel's gap, which the barrier for electrons subtracts, is unchecked, as are the density, the permittivity and the bonds.", "properties": {}}, "caveats": ["By our own rule, a cell is partly crystallised if its cations' strongest Bragg peak is over half a perfect crystal's. Glassy ones have 0.15 to 0.4 of it, and some lie between.", "The hybrid's gaps of these glasses can miss those of real films by about 2 eV either way. Silica's is 9.9 eV against a measured 8.9 (Afanas'ev and Stesmans, 2000)."], "quench_ps": 13.8, "partly_crystallised": false, "density_g_cm3": 4.675, "optical_permittivity_zz": 4.384, "gap_ev": {"r2scan": 2.77, "hse06": 3.479, "dielectric_dependent_pbe0": 4.043, "dielectric_dependent_pbe0_with_vibrations": 4.028}, "cations": {"Ti": {"anions_around": 4.25, "median_bond_angstrom": 1.863}, "Y": {"anions_around": 5.641, "median_bond_angstrom": 2.296}}, "largest_force_left_ev_angstrom": 0.026, "structure_from_learned_potential": {"lattice_angstrom": [[11.759, 0.0, 0.0], [0.0, 11.759, 0.0], [0.0, 0.0, 11.759]], "sites_fractional": [["O", 0.1011, 0.2769, 0.895], ["N", 0.1149, 0.4501, 0.466], ["Y", 0.5006, 0.311, 0.9847], ["N", 0.3655, 0.2249, 0.8763], ["Y", 0.5509, 0.8772, 0.9535], ["Y", 0.6722, 0.9361, 0.6958], ["N", 0.9988, 0.5776, 0.7043], ["Y", 0.4837, 0.6429, 0.7319], ["O", 0.9969, 0.9336, 0.2545], ["O", 0.059, 0.0375, 0.6999], ["Y", 0.2055, 0.1865, 0.7701], ["O", 0.6325, 0.4807, 0.0069], ["Y", 0.6589, 0.3983, 0.698], ["Y", 0.9106, 0.165, 0.6276], ["N", 0.8384, 0.7702, 0.8136], ["Y", 0.8422, 0.1891, 0.3354], ["Y", 0.4058, 0.3701, 0.5709], ["Y", 0.8127, 0.6776, 0.6478], ["N", 0.8047, 0.7845, 0.2857], ["Y", 0.3627, 0.0085, 0.3873], ["O", 0.7956, 0.0896, 0.5023], ["Y", 0.114, 0.0885, 0.2633], ["Y", 0.9715, 0.3865, 0.8313], ["Ti", 0.1916, 0.5996, 0.1402], ["O", 0.8431, 0.3317, 0.7002], ["O", 0.474, 0.4683, 0.7001], ["O", 0.3715, 0.8874, 0.0271], ["O", 0.248, 0.1862, 0.3464], ["N", 0.9243, 0.0164, 0.9951], ["N", 0.5622, 0.2764, 0.5924], ["Y", 0.3803, 0.3027, 0.2602], ["N", 0.2389, 0.9253, 0.2568], ["N", 0.8475, 0.4775, 0.2377], ["Y", 0.1231, 0.8059, 0.3474], ["N", 0.6792, 0.2797, 0.3204], ["O", 0.5418, 0.8202, 0.7706], ["O", 0.1609, 0.6141, 0.985], ["O", 0.4241, 0.4155, 0.1211], ["O", 0.8188, 0.056, 0.7497], ["N", 0.1798, 0.4685, 0.2272], ["Y", 0.011, 0.3926, 0.286], ["Y", 0.7218, 0.6342, 0.9205], ["Y", 0.6993, 0.467, 0.3593], ["Ti", 0.2267, 0.5128, 0.378], ["N", 0.9876, 0.2229, 0.2095], ["O", 0.0802, 0.6948, 0.2057], ["O", 0.7585, 0.0306, 0.2845], ["Y", 0.0117, 0.1829, 0.025], ["O", 0.4554, 0.7262, 0.5651], ["Y", 0.0735, 0.8953, 0.0715], ["Y", 0.4279, 0.6696, 0.399], ["O", 0.7782, 0.5117, 0.5284], ["O", 0.9479, 0.2891, 0.4543], ["O", 0.7601, 0.8322, 0.5621], ["O", 0.6366, 0.9496, 0.1097], ["O", 0.2921, 0.2275, 0.6101], ["O", 0.4416, 0.6577, 0.923], ["O", 0.6312, 0.7244, 0.0591], ["Y", 0.147, 0.2581, 0.4983], ["Y", 0.279, 0.7441, 0.9139], ["O", 0.2592, 0.9402, 0.5314], ["O", 0.4347, 0.1751, 0.1156], ["O", 0.878, 0.5325, 0.9603], ["Ti", 0.1068, 0.9673, 0.5658], ["N", 0.3736, 0.4559, 0.3993], ["O", 0.9196, 0.7767, 0.0512], ["Y", 0.6274, 0.7889, 0.2368], ["O", 0.6729, 0.5902, 0.7475], ["Y", 0.9456, 0.4379, 0.5699], ["Y", 0.7355, 0.148, 0.9003], ["O", 0.4804, 0.1389, 0.3439], ["Y", 0.9903, 0.672, 0.8912], ["O", 0.3206, 0.0105, 0.7922], ["O", 0.0556, 0.0769, 0.4655], ["Y", 0.8948, 0.6579, 0.1884], ["Y", 0.4879, 0.1546, 0.7467], ["O", 0.6666, 0.2295, 0.0606], ["N", 0.5929, 0.0326, 0.8559], ["Y", 0.6023, 0.1214, 0.1945], ["N", 0.0389, 0.8298, 0.5274], ["Y", 0.6139, 0.1536, 0.4736], ["O", 0.1009, 0.8325, 0.8988], ["O", 0.574, 0.6104, 0.2863], ["O", 0.2297, 0.6691, 0.4325], ["O", 0.1601, 0.0693, 0.0722], ["O", 0.5221, 0.0137, 0.5938], ["Y", 0.3891, 0.891, 0.6656], ["Y", 0.1406, 0.6711, 0.6114], ["Y", 0.4935, 0.5811, 0.095], ["Y", 0.8498, 0.9104, 0.4223], ["O", 0.0604, 0.2861, 0.6647], ["Ti", 0.3531, 0.8403, 0.1871], ["Y", 0.7766, 0.3858, 0.077], ["O", 0.871, 0.2863, 0.9506], ["N", 0.3257, 0.6807, 0.1748], ["O", 0.6176, 0.278, 0.8319], ["Y", 0.8248, 0.9321, 0.1361], ["Y", 0.9429, 0.9347, 0.8256], ["O", 0.2793, 0.7262, 0.7295], ["Y", 0.3323, 0.08, 0.9897], ["N", 0.4568, 0.853, 0.3064]]}, "structure_after_r2scan": {"lattice_angstrom": [[11.847, 0.117, -0.188], [0.117, 11.608, 0.049], [-0.188, 0.049, 11.763]], "sites_fractional": [["O", 0.0945, 0.2937, 0.8945], ["N", 0.126, 0.4672, 0.4776], ["Y", 0.4919, 0.3078, 0.9783], ["N", 0.3588, 0.1973, 0.8709], ["Y", 0.5343, 0.8781, 0.9483], ["Y", 0.6803, 0.9219, 0.7054], ["N", 0.9938, 0.5775, 0.7047], ["Y", 0.4808, 0.629, 0.7465], ["O", 0.9999, 0.93, 0.2453], ["O", 0.0632, 0.0431, 0.6997], ["Y", 0.1935, 0.2048, 0.7708], ["O", 0.6238, 0.4881, 0.9876], ["Y", 0.6543, 0.3872, 0.7097], ["Y", 0.9097, 0.1686, 0.6272], ["N", 0.8389, 0.7785, 0.8029], ["Y", 0.8453, 0.1981, 0.3284], ["Y", 0.4047, 0.3678, 0.5743], ["Y", 0.809, 0.6738, 0.6372], ["N", 0.8011, 0.7888, 0.2802], ["Y", 0.3681, 0.0142, 0.4033], ["O", 0.8064, 0.0976, 0.493], ["Y", 0.1151, 0.0884, 0.2651], ["Y", 0.9582, 0.3983, 0.8234], ["Ti", 0.1895, 0.5911, 0.1486], ["O", 0.8384, 0.3385, 0.6849], ["O", 0.4666, 0.4529, 0.72], ["O", 0.3685, 0.882, 0.0583], ["O", 0.2491, 0.1891, 0.3489], ["N", 0.9198, 0.0211, 0.99], ["N", 0.5595, 0.2704, 0.5967], ["Y", 0.3623, 0.3209, 0.251], ["N", 0.2366, 0.9279, 0.2767], ["N", 0.8412, 0.4743, 0.2218], ["Y", 0.1193, 0.7958, 0.3434], ["N", 0.6782, 0.2806, 0.3286], ["O", 0.583, 0.7866, 0.7923], ["O", 0.158, 0.6325, 0.9975], ["O", 0.4238, 0.4217, 0.1094], ["O", 0.8166, 0.0624, 0.7451], ["N", 0.1976, 0.4474, 0.2285], ["Y", 0.0132, 0.4016, 0.2745], ["Y", 0.7162, 0.6566, 0.9016], ["Y", 0.7034, 0.4716, 0.3481], ["Ti", 0.2313, 0.5228, 0.3793], ["N", 0.9901, 0.23, 0.2019], ["O", 0.0664, 0.6466, 0.2364], ["O", 0.766, 0.0376, 0.2769], ["Y", 0.0087, 0.1908, 0.021], ["O", 0.4673, 0.714, 0.5779], ["Y", 0.0665, 0.9022, 0.0637], ["Y", 0.4368, 0.6656, 0.4045], ["O", 0.7928, 0.5315, 0.5034], ["O", 0.9584, 0.3051, 0.4358], ["O", 0.7615, 0.8367, 0.5541], ["O", 0.6308, 0.9573, 0.1083], ["O", 0.2875, 0.2329, 0.615], ["O", 0.4322, 0.6664, 0.9288], ["O", 0.635, 0.7284, 0.057], ["Y", 0.1476, 0.2646, 0.4929], ["Y", 0.2753, 0.7642, 0.9034], ["O", 0.265, 0.9549, 0.554], ["O", 0.4292, 0.1823, 0.1156], ["O", 0.872, 0.5384, 0.9492], ["Ti", 0.1105, 0.9708, 0.5647], ["N", 0.3756, 0.4606, 0.4039], ["O", 0.9264, 0.7767, 0.0497], ["Y", 0.6225, 0.7969, 0.2333], ["O", 0.6777, 0.5775, 0.7364], ["Y", 0.9487, 0.4439, 0.5614], ["Y", 0.7345, 0.1367, 0.9084], ["O", 0.4861, 0.1333, 0.3468], ["Y", 0.9896, 0.6748, 0.889], ["O", 0.3633, 0.9221, 0.8373], ["O", 0.0603, 0.0821, 0.4616], ["Y", 0.885, 0.6577, 0.1822], ["Y", 0.4909, 0.1439, 0.7442], ["O", 0.6621, 0.2349, 0.0604], ["N", 0.601, 0.0216, 0.8485], ["Y", 0.6, 0.1295, 0.1984], ["N", 0.0451, 0.8332, 0.5215], ["Y", 0.621, 0.157, 0.4731], ["O", 0.0957, 0.8412, 0.8903], ["O", 0.5742, 0.6116, 0.2792], ["O", 0.2406, 0.6758, 0.445], ["O", 0.1574, 0.072, 0.0706], ["O", 0.5172, 0.0026, 0.5973], ["Y", 0.3973, 0.8705, 0.6622], ["Y", 0.142, 0.66, 0.6075], ["Y", 0.5001, 0.5848, 0.0877], ["Y", 0.8518, 0.9123, 0.4185], ["O", 0.0558, 0.2922, 0.6577], ["Ti", 0.3447, 0.836, 0.2095], ["Y", 0.771, 0.394, 0.0577], ["O", 0.8626, 0.2874, 0.937], ["N", 0.3055, 0.6759, 0.215], ["O", 0.6104, 0.2654, 0.8357], ["Y", 0.8209, 0.9338, 0.1327], ["Y", 0.9437, 0.9396, 0.8163], ["O", 0.2808, 0.7121, 0.724], ["Y", 0.3304, 0.0717, 0.0064], ["N", 0.4577, 0.8501, 0.3218]]}, "run_times": ["r²SCAN and HSE06 on the channel in our DFT code, 2 runs (3 to 12 atoms): 24 to 45 s each on 16 vCPUs (AMD EPYC, Intel Xeon).", "melt, quench and vibrations of the glass with PET-MAD, 6 runs (101 atoms): 1,977 to 2,449 s each on 4 vCPUs (AMD EPYC).", "r²SCAN relaxation of the glass in our DFT code, 6 runs (101 atoms): 224 to 475 s each on 16 vCPUs (AMD EPYC, Intel Xeon).", "levels of the glass in our DFT code, once with HSE06 and twice with dielectric-dependent PBE0, 6 runs (101 atoms): 258 to 420 s each on 16 vCPUs (AMD EPYC).", "melt and quench of the film with PET-MAD, 16 runs (129 atoms): 1,129 to 3,115 s each on 4 vCPUs (AMD EPYC, Intel Xeon).", "relaxation of the sheet on the film with PET-MAD and D3, 16 runs (165 atoms): 224 to 1,116 s each on 4 vCPUs (AMD EPYC, Intel Xeon).", "r²SCAN+rVV10 relaxation of the stack in our DFT code, 16 runs (165 atoms): 97 to 572 s each on 16 vCPUs (AMD EPYC, Intel Xeon)."]}